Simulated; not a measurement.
{"step": "Ru(PhEt)(chd)* → Ru(cyclo[C(CH2CH2)CHCHCHCHCH])(chd)* + H*", "covered_by": "O*, 10 in the cell, or 5.9 a nm²", "abbreviations": {"PhEt": "ethylbenzene, C8H10", "chd": "1,3-cyclohexadiene, C6H8"}, "face": "Ru(10-15)", "about": "Part of a network of reactions for the thermal atomic layer deposition of Ru on itself. The slab was cut from the crystal at rev-vdW-DF2's lattice (a = 2.711, c = 4.276 Å), and is 7.2 Å thick, with its lowest 50% of atoms held. It has narrow (0001) terraces, between steps of both close-packed sorts. In rev-vdW-DF2's tests of this slab with Cl, CO and an adatom, a finer k-mesh than the energies' moved an energy of adsorption by up to 0.01 eV (0.6%), a wider cell (where the site was the same) by 0.01 eV (0.6%), and more held layers by 0.13 eV (7.0%), where the percentages are of those energies' mean size.", "method": "Plane-wave PAW DFT in our DFT code. rev-vdW-DF2 made the structures and vibrations, from starts that learned potentials proposed, and r²SCAN+rVV10, optB88-vdW and RPBE are single points on those structures. optB88-vdW is close kin to rev-vdW-DF2, so their agreement shows little. RPBE has no dispersion, so it binds large fragments too weakly, to the slab and to each other. A star marks what is adsorbed. Energies are electronic, with no zero-point energy unless they say so. PET-MAD ran with D3 dispersion. The slab is Ru100, with its lowest 50 atoms held, in a cell of 1.69 nm² by 25 Å, with a dipole correction. Its k-mesh is 2×2 shifted for structures and 2×2 shifted for energies, which are extrapolated from a Gaussian smearing of 0.2 eV. Each energy had a search for lower electronic states. rev-vdW-DF2's also tested for a magnet, and the other methods have spin only where it found one. In a bond or a structure the slab's atoms are marked (s) and the layer's (l), and z is from the slab's highest atom under the layer alone. Atoms count as bonded within 1.22 times the sum of their covalent radii plus 0.1 Å, and hollows of different stacking aren't told apart. Wavenumbers are with the slab held still, so by the reduced mass the stretch of a bond to one of its atoms is too low, by up to about half where that atom is much the lighter. The layer is held still too, so the stretch of a heavy atom's bond to one of its light atoms can be several times too low. The layer's copies are spectators, and whatever the equation names is added to them. Every structure has that same count, which stay whole on the slab but are arranged anew, and its energy is taken against the layer alone, as its own search arranged it, which needn't be the lowest way. What is added can squeeze the spectators into the rest of a small cell, which can cost more than on a wide face at this coverage. Only a metal atom that is added, bare or in a complex, may bond to spectators, and not if one of its ligands is their like. Any other bond to one counts as another species, and so as another step. Whether such a layer would form, or last at a process's temperature, isn't tested here. Each reactant and product is at its lowest found, in a cell of its own with the whole layer. But Ru(PhEt)(chd)* was sought by landing the free molecule, so a lower form may lie behind a barrier. A path may pass through such a form, and the values still count from the given one.", "the_layer_alone_in_rev-vdW-DF2": {"copies_by_their_bonds": {"O to 3 Ru": 8, "O to 2 Ru": 2}}, "search": "The learned potential PET-MAD began 18 scans and 40 guesses with the bonds half made, tried tops in 64 further arrangements of the spectators, and refined the lowest. A further search put DFT's top on the clean face among the spectators. Another search began from a low pose of Ru(PhEt)(chd)* that DFT had relaxed, and DFT also tried pulling that apart. DFT tried only the lowest few paths, and a lower one may exist. Moves between sites, of the spectators too, are taken to be faster than the step.", "known_errors": ["Against 15 barriers of small molecules on Ru, Rh, Ir and NiAl, derived from measurements (three are those of functionals that match molecular beams, one of them RPBE), the mean absolute error was 0.41 eV (46% of the mean size) in rev-vdW-DF2, 0.50 (55%) in r²SCAN+rVV10, 0.35 (39%) in optB88-vdW and 0.16 (18%) in RPBE. On average rev-vdW-DF2 put the 7 from the gas 0.56 eV (77%) too low, the 5 splittings on the surface 0.29 eV (31%) too low and the 3 recombinations 0.28 eV (22%) too high. In rev-vdW-DF2, 29 differences between them of over 0.2 eV (0.87 on average) were 58% off, and 86% had the right sign. So rev-vdW-DF2 missed our pass mark (0.2 eV and 25%, with differences under 50% off and 85% right in sign). RPBE met it. Trends between faces are barely tested. No measured case had a halogen, a precursor or a large ligand, or was on Mo or a silicide.", "In all 26 whole reactions that were checked against tabulated enthalpies (of metal halides, carbonyls and RuO₄), all four methods put the way from the gaseous precursor to the film too far uphill, by a mean 1.6 to 1.9 eV a molecule (47% to 57% of the mean size). Their spread doesn't show this error, and how it's shared among the steps is unknown.", "That check is of clean faces. Among spectators only two values were checked, water's binding among O on Ru and CO's barrier to burning among O on Rh (with 0.44 of a layer, against the measured 0.5), and the mean absolute error was 0.18 eV (20% of the mean size) in rev-vdW-DF2, 0.33 (37%) in r²SCAN+rVV10, 0.18 (21%) in optB88-vdW and 0.27 (30%) in RPBE. These are too few for a pass.", "A lower arrangement may exist. A fragment that is no step's reactant has seldom had such a start.", "Of 161 random states and tops on covered faces, a search twice as long from another seed found one lower by over 0.1 eV for 29 (18%), by 1.12 eV at most, and only a higher one for 25. It found one for 1 of the 2 that had none.", "In 14 random cases with no spin in the narrower cells, VASP's r²SCAN+rVV10 gave the saddles' heights over their two ends within 0.008 eV of this program's on average (1.0% of their mean size), and 0.04 eV at worst."], "outcome": "The top is a saddle that was converged on DFT's forces, with a negative curvature along its mode. DFT relaxations from its two sides gave the structures before and after it. Those could stop at 0.05 eV/Å, so either may be a shelf and no true minimum.", "top_above_the_reactants_eV": {"covered": {"rev-vdW-DF2": 0.63, "r²SCAN+rVV10": 0.64, "optB88-vdW": 0.75, "RPBE": 0.77, "range": "0.14 eV, 20% of their mean size (0.12 eV without RPBE)"}, "clean": {"rev-vdW-DF2": 0.51, "r²SCAN+rVV10": 0.5, "optB88-vdW": 0.6, "RPBE": 0.62}}, "top_above_the_free_molecule_eV": {"covered": {"rev-vdW-DF2": -2.66, "r²SCAN+rVV10": -3.16, "optB88-vdW": -2.59, "RPBE": 1.02, "range": "4.18 eV, 177% of their mean size (0.57 eV without RPBE)", "signs": "differ, but only by RPBE's"}, "clean": {"rev-vdW-DF2": -5.03, "r²SCAN+rVV10": -5.71, "optB88-vdW": -4.78, "RPBE": -1.8}}, "rise_of_the_top_from_the_clean_face_eV": {"rev-vdW-DF2": 2.37, "r²SCAN+rVV10": 2.55, "optB88-vdW": 2.19, "RPBE": 2.82, "range": "0.63 eV, 25% of their mean size (0.36 eV without RPBE)", "signs": "agree"}, "entrance": "PET-MAD pressed the molecule through the layer onto the slab and lifted it off in several ways, and DFT relaxed only the highest point of the lowest one or two, with the height of its centre held and springs that keep its bonds from stretching far, which can raise it. A point whose layer then moved by over 0.8 Å is passed over, so the easiest way in may be lower. It lay 2.7 Å from the slab, and at -0.81 eV against the free molecule in rev-vdW-DF2. So no clear barrier over the gas was seen, but the potential may hide one further in.", "rates": {"about": "By transition-state theory, at kT/h over the highest in free energy of the top and the two sides, with no tunnelling, diffusion or count of equivalent paths. Where two fragments meet, a constant is per site, and is to be multiplied by both coverages. The adsorbate's atoms vibrate harmonically on a rigid slab, with imaginary modes and those under 50 cm⁻¹ raised to that, which understates the entropy of what is loosely bound. They leave out the layer's own vibrations and the entropy of its arrangements. The products apart have no energy here, so no rise to them is counted.", "°C": [200, 300, 400], "forward": {"rev-vdW-DF2_zero_point_change_to_the_top_eV": -0.13, "rev-vdW-DF2_prefactor_over_the_top_at_300_°C_per_s": "1.6e+12", "log10_rate_constant_per_s": {"rev-vdW-DF2": [6.9, 7.9, 8.5], "r²SCAN+rVV10": [6.8, 7.8, 8.5], "optB88-vdW": [5.6, 6.8, 7.6], "RPBE": [5.4, 6.6, 7.4], "range": [1.5, 1.3, 1.1], "range_without_RPBE": [1.3, 1.1, 0.9]}}, "from_the_gas": {"about": "Of an ideal gas that is trapped at every collision, and then either leaves or takes this step, on 15 sites a nm². It assumes a free way to where the path begins, which may be a ready hole in the layer, so the real chance may be orders of magnitude lower.", "collisions_per_site_and_s_at_10_Pa": [4800.0, 4300.0, 4000.0], "log10_chance_per_collision_if_the_way_in_is_free": {"rev-vdW-DF2": [0.0, 0.0, 0.0], "r²SCAN+rVV10": [0.0, 0.0, 0.0], "optB88-vdW": [0.0, 0.0, 0.0], "RPBE": [-16.7, -15.0, -13.8], "range": [16.7, 15.0, 13.8], "range_without_RPBE": [0.0, 0.0, 0.0]}}}, "in_rev-vdW-DF2": {"apart": {"Ru(PhEt)(chd)*": "Ru to 5 Ru; C to 1 Ru (×7); C to 2 Ru"}, "along_the_path": {"before": {"eV_against_the_top_on_the_structures_mesh": -0.52, "parting_C2–H4_Å": 1.13, "bonded": "Ru to 5 Ru; C to 1 Ru (×8)"}, "top": {"eV_against_the_top_on_the_structures_mesh": 0.0, "parting_C2–H4_Å": 1.6, "bonded": "Ru to 5 Ru; C to 1 Ru (×9); H to 2 Ru"}, "after": {"eV_against_the_top_on_the_structures_mesh": -0.15, "parting_C2–H4_Å": 2.21, "bonded": "Ru to 5 Ru; C to 1 Ru (×9); H to 2 Ru"}}, "at_the_top": {"bonds_to_the_slab_Å": {"Ru1–Ru(s)": [2.54, 2.59, 2.59, 2.61, 2.62], "C2–Ru(s)": [2.28], "H4–Ru(s)": [1.69, 1.94], "C9–Ru(s)": [2.18], "C10–Ru(s)": [2.33], "C12–Ru(s)": [2.2], "C14–Ru(s)": [2.22], "C16–Ru(s)": [2.19], "C18–Ru(s)": [2.27], "C20–Ru(s)": [2.17], "C32–Ru(s)": [2.33]}, "own_bonds_Å": {"C2–C6": 1.52, "C6–C9": 1.5, "C9–C10": 1.43, "C10–C12": 1.45, "C12–C14": 1.42, "C14–C16": 1.48, "Ru1–H17": 1.94, "C9–C18": 1.42, "C16–C18": 1.48, "C20–C22": 1.44, "Ru1–C24": 2.16, "C22–C24": 1.44, "C24–C26": 1.52, "C26–C29": 1.54, "C20–C32": 1.43, "C29–C32": 1.53}, "bader_charge_e": -0.41, "bader_charges_e": {"Ru1": 0.2, "C2": -0.16, "C6": 0.07, "C9": -0.07, "C10": -0.09, "C12": -0.09, "C14": -0.1, "C16": -0.16, "C18": -0.12, "C20": -0.12, "C22": -0.12, "C24": -0.15, "C26": 0.05, "C29": 0.05, "C32": -0.16}, "work_function_eV": {"the_layer_alone": 5.87, "with_it": 4.41}, "wavenumbers_cm-1": "683i 79 88 91 99 115 136 142 160 175 191 216 244 254 281 297 307 322 353 374 417 425 431 487 505 513 519 552 555 567 617 713 715 786 794 800 803 818 836 848 864 871 883 884 903 909 929 936 957 989 991 1011 1040 1043 1067 1093 1099 1125 1142 1160 1162 1175 1196 1197 1246 1260 1275 1287 1313 1317 1341 1356 1376 1390 1403 1410 1419 1424 1438 1445 1458 1715 2533 2844 2888 2920 2941 2956 2964 2966 2973 2996 3008 3041 3061 3064 3067 3076 3089", "to_the_nearest_spectators_Å": ["H23–O(l) 2.36", "H33–O(l) 2.40", "H21–O(l) 2.41"], "structure_Å": "Ru1 0.00 0.00 0.55; C2 -1.45 -5.58 2.17; H3 -1.19 -6.44 2.80; H4 -1.52 -6.82 1.16; H5 -0.54 -4.97 2.10; C6 -2.65 -4.87 2.75; H7 -3.56 -5.48 2.65; H8 -2.51 -4.73 3.85; C9 -2.91 -3.51 2.15; C10 -4.23 -2.98 2.02; H11 -5.08 -3.64 2.21; C12 -4.45 -1.55 2.08; H13 -5.38 -1.18 2.51; C14 -3.37 -0.66 1.83; H15 -3.42 0.38 2.16; C16 -2.06 -1.22 1.45; H17 -1.22 -0.62 1.92; C18 -1.86 -2.66 1.70; H19 -0.83 -3.00 1.79; C20 1.86 2.42 1.88; H21 2.84 2.91 1.89; C22 1.80 1.00 2.09; H23 2.74 0.46 2.20; C24 0.58 0.41 2.58; H25 0.72 -0.57 3.07; C26 -0.37 1.37 3.29; H27 0.10 1.64 4.25; H28 -1.33 0.88 3.53; C29 -0.63 2.65 2.48; H30 -1.38 2.45 1.70; H31 -1.07 3.43 3.12; C32 0.66 3.20 1.88; H33 0.84 4.27 2.05; Ru(s) -0.75 1.18 -1.63; Ru(s) 0.59 -1.26 -1.64; Ru(s) -2.00 -1.07 -0.74; Ru(s) 1.18 2.22 -0.16; Ru(s) 2.42 -0.18 -0.18; Ru(s) -1.93 -5.72 -0.06; Ru(s) -0.67 -8.09 -0.04; Ru(s) -3.16 -3.37 -0.01; Ru(s) -4.57 -0.89 -0.02; O(l) 4.11 -0.73 0.70; O(l) -0.99 5.59 1.24; O(l) 4.03 3.74 -0.04"}}, "notes": ["In RPBE the reactant lies above the free molecule at this structure, so barriers and rates from that state mean little there."], "doubts": ["Some of these results are doubtful; see the notes after them."], "notes_on_the_results": {"doubts": ["Ru(PhEt)(chd)* is 0.27 eV higher in rev-vdW-DF2 in the lowest pose found with no bond past the usual limit.", "Ru(PhEt)(chd)* on the clean face is 0.23 eV higher in rev-vdW-DF2 in the lowest pose found with no bond past the usual limit.", "Ru(PhEt)(chd)* on the clean face has a ring that lies on the slab, and holds its Ru by only one carbon, so it's well on the way to splitting.", "In rev-vdW-DF2 1 of 3 starts of Ru(PhEt)(chd)* on the clean face didn't stay as they were. The lowest of those became Ru(PhEt)* + chd*, 0.43 eV above the given state, which may be short-lived."]}, "run_times": ["a search for a fragment's layers with the learned potential PET-MAD (140 atoms): 4,876 s on 16 vCPUs (AMD EPYC).", "anneals by molecular dynamics, and relaxations with a learned potential, and not DFT (110 atoms): 48 s on one shared H100.", "relaxations with a learned potential, and not DFT (110 atoms): 1 s on one shared H100.", "rev-vdW-DF2 relaxation of a slab in our DFT code, 5 runs (110 atoms): 116 to 262 s each on 16 vCPUs (AMD EPYC, Intel Xeon).", "rev-vdW-DF2 single point on a slab in our DFT code, with a search for lower electronic states, 4 runs (110 to 143 atoms): 81 to 1,915 s each on 16 vCPUs (AMD EPYC, Intel Xeon).", "a search for a fragment's poses with the learned potential PET-MAD (133 atoms): 1,886 s on 16 vCPUs (AMD EPYC).", "a search for a step's saddles with the learned potential PET-MAD, 4 runs (133 to 143 atoms): 678 to 2,608 s each on 16 vCPUs (AMD EPYC, Intel Xeon).", "a search for a fragment's poses among spectators with the learned potential PET-MAD (143 atoms): 2,244 s on 16 vCPUs (AMD EPYC).", "rev-vdW-DF2 search for a saddle and its ends in our DFT code, with the learned potential PET-MAD choosing the steps, 5 runs (143 atoms): 1,559 to 13,147 s each on 16 vCPUs (AMD EPYC, Intel Xeon).", "r²SCAN+rVV10 single point on a slab in our DFT code, with a search for lower electronic states, 2 runs (110 to 143 atoms): 335 to 951 s each on 16 vCPUs (AMD EPYC, Intel Xeon).", "optB88-vdW single point on a slab in our DFT code, with a search for lower electronic states, 2 runs (110 to 143 atoms): 96 to 379 s each on 16 vCPUs (AMD EPYC, Intel Xeon).", "RPBE single point on a slab in our DFT code, with a search for lower electronic states, 2 runs (110 to 143 atoms): 61 to 300 s each on 16 vCPUs (AMD EPYC, Intel Xeon).", "rev-vdW-DF2 force constants of an adsorbate by finite differences in our DFT code, 6 runs (143 atoms): 1,751 to 3,005 s each on 16 vCPUs (Intel Xeon)."]}